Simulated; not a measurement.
{"formula": "Ca6ZnIn", "space_group": "I4/mmm", "property": "electric field gradients and quadrupole couplings", "method": {"name": "r²SCAN", "program": "dft", "known_error": "In our tests on 74 crystals, 83 quadrupole couplings of various elements lay typically 10% from the measured ones, and within 25% four times in five, though small ones can be far off."}, "notes": ["The gradients are for atoms at rest. Vzz is the tensor's principal value of largest size. A coupling is the size of eQVzz/h, for the isotope's tabulated quadrupole moment Q (Stone, IAEA, INDC(NDS)-0833, 2021). A site's number counts its element's sites in the structure's order.", "Spin–orbit coupling is left out, which can move the gradients at and beside In. In our tests it moved some heavy elements' by next to nothing, and Bi's in Bi₂Se₃ by over half."], "caution": "Some of these results are doubtful; see the notes after them.", "values": {"sites": {"Ca1": {"Vzz_1e21_V_per_m2": 0.02}, "Ca2": {"Vzz_1e21_V_per_m2": -0.62, "asymmetry": 0.47, "isotope": "43Ca", "quadrupole_coupling_size_MHz": 0.615, "highest_NQR_line_MHz": 0.129}, "Zn": {"Vzz_1e21_V_per_m2": -1.48, "asymmetry": 0.0, "isotope": "67Zn", "quadrupole_coupling_size_MHz": 4.37, "highest_NQR_line_MHz": 1.31}, "In": {"Vzz_1e21_V_per_m2": 2.64, "asymmetry": 0.0, "Vzz_axis": "along c", "isotope": "115In", "quadrupole_coupling_size_MHz": 49.2, "highest_NQR_line_MHz": 8.2}}}, "structure": {"cell": {"a": 5.418, "c": 18.905}, "sites": [["Ca", "4e", 0, 0, 0.2509], ["Ca", "8g", 0, 0.5, 0.0952], ["Zn", "2a", 0, 0, 0], ["In", "2b", 0, 0, 0.5]], "relaxed_in": "r²SCAN", "starting_structure": "a calculated one from the Alexandria database"}, "ground_state": {"method": "r²SCAN", "program": "dft", "energy_above_hull_meV_per_atom": 44, "magnetic_order": "none"}, "notes_on_the_results": {"notes": ["By Löwdin's projections, In's p orbital along the axis of Vzz holds 1.03 electrons, and the two across it 1.02 each on average. These counts move charge from anions to cations, so they compare only between sites with like neighbours, and to about 0.03 electron. In our tests an imbalance of under 0.2 electron followed the gradient poorly.", "At Ca1, Ca2 and Zn, a coarser mesh of k-points may change the gradient by up to a quarter, or by 0.04 × 10²¹ V/m² where it is small.", "At Ca1 the asymmetry comes out as 0.00, and 43Ca's coupling and highest NQR line as 0.022 and 0.005 MHz. Only Vzz is given as a value, and it shows only that the gradient is near zero, since in a metal so small a one may be mostly the k-mesh's noise."]}, "run_times": {"this_property": ["r²SCAN single point with electric field gradients (8 atoms, 1,728 k-points): 17 s on 16 vCPUs (AMD EPYC).", "r²SCAN single point with electric field gradients (8 atoms, 800 k-points): 26 s on 4 vCPUs (AMD EPYC).", "r²SCAN single point (8 atoms, 392 k-points): 21 s on 4 vCPUs (AMD EPYC).", "Together these used 7.7 vCPU-minutes."]}}